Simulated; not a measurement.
{"formula": "RbIBr3", "space_group": "Pmmn", "property": "orbital make-up of the electronic states", "method": {"name": "r²SCAN+rVV10, with Löwdin's projections of the states", "program": "our DFT code", "known_error": "In our tests on 61 crystals, our DFT code and VASP agreed within 0.05 eV on a centre and 1 point on a share nine times in ten, but another choice of orbitals often changes a share by 10 to 60% of itself, and typically moves a centre by 0.1 eV, or by 0.3 for an early metal's d and 0.7 for a metal's p."}, "notes": ["Our DFT code projects the states on free atoms' orbitals, made orthogonal by Löwdin's method, and our own script averages over energy, so counts and shares are approximate.", "A shell's centre is the mean energy of the middle 80% of its filled states, over all its element's atoms, and its marks are the means around their 10% and 90% points. Its count includes its share of the bonds, so a formally empty shell has one too.", "Energies are from the Fermi level, and states are counted down to −17 eV. A shell may have gaps between its marks, so its centre is a mean and needn't be a level. Weight in a distant band can pull a mark far out, and the centre too.", "Densities of states are of both spins, and are converged to about 5%, except beside narrow peaks and in dips. Those at the Fermi level are averaged over about 0.1 eV, so beside a steep edge they take in its tail.", "The empty d shell of Rb isn't projected on, though those of Ca, Sr and Ba are. So the other atoms' figures take in part of that weight, and can read up to about a fifth higher than they would beside one of those three.", "The rest of the states lies in shells that aren't named, such as most elements' outer s, or in no orbital, as between the atoms. Most metals' empty p shells aren't projected on, so their neighbours' counts and shares take in part of that weight.", "These states are calculated without spin–orbit coupling, which would split Br 4p, I 5p and Rb 4p."], "caution": "The crystal's structure or ground state is in some doubt; see the notes after the results.", "structure": {"origin_choice": 2, "cell": {"a": 6.918, "b": 8.664, "c": 6.078}, "sites": [["Rb", "2a", 0.25, 0.25, 0.104], ["I", "2b", 0.25, 0.75, 0.5931], ["Br", "2b", 0.25, 0.75, 0.0931], ["Br", "4e", 0.25, 0.0596, 0.609]], "relaxed_in": "r²SCAN+rVV10", "starting_structure": "a calculated one from the Alexandria database"}, "values": {"filled_shells": {"Rb 4p": {"electrons_per_atom": 6.0, "centre_eV": -10.62, "lower_mark_eV": -10.7, "upper_mark_eV": -10.6}, "I 5p": {"electrons_per_atom": 4.5, "centre_eV": -3.58, "lower_mark_eV": null, "upper_mark_eV": -1.1}, "Br 4p": {"electrons_per_atom": 5.4, "centre_eV": -2.41, "lower_mark_eV": -4.7, "upper_mark_eV": -1.4}}, "states_at_the_fermi_level_per_eV_per_atom": 0.098, "mean_states_per_eV_per_atom_in_ranges_from_the_fermi_level": {"−1.5 to 0 eV": 0.41, "−0.3 to 0 eV": 0.1, "0 to 0.3 eV": 0.1, "0 to 1.5 eV": 0.23}, "shares_at_the_fermi_level_percent": {"Br 4p": 50, "I 5p": 46, "the rest": 4}, "states_at_the_fermi_level_per_eV_per_atom_of_its_element": {"I 5p": 0.22, "Br 4p": 0.082}}, "ground_state": {"method": "r²SCAN+rVV10", "program": "our DFT code", "energy_above_hull_meV_per_atom": 61, "magnetic_order": "none"}, "notes_on_the_results": {"notes": ["Part of I 5p lies far down, among the s bands, which pull its lower mark down to −6.3 eV, so that isn't given as a value.", "Within 1.5 eV of the Fermi level the density of states, per eV and atom and averaged over about 0.1 eV, is highest (1.22) at the lower end of that range. Within 1.5 eV of the Fermi level it is lowest (0.098) at the Fermi level.", "The remaining notes are on the crystal's structure and ground state.", "The crystal's relaxation began in space group P2_1/m with 10 atoms in the primitive cell, and ended within 0.03 Å of the higher symmetry of space group Pmmn.", "Another structure of this formula, one from Alexandria in space group Pmmn too but with its atoms arranged differently, lies 5 meV per atom below the crystal.", "In our runs, under 1% of the halogen-rich crystals that began from a measured structure were metals without moments. So the real crystal may distort, split its valences or take moments, and have a gap, though HSE06 seldom opened one in such a metal's own structure."]}, "run_times": {"this_property": ["Our DFT code, r²SCAN+rVV10 single point with density of states (10 atoms, 120 k-points, 880-point k-mesh for the density of states): 67 s on 16 vCPUs (Intel Xeon)."]}}